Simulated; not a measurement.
{"formula": "Ta2Ni2Ir", "space_group": "P4/mbm", "property": "plasma frequency and Fermi velocity", "method": {"name": "r²SCAN", "program": "The DFT code and BoltzTraP2 26.3.1", "known_error": "In our tests on 28 metals, its plasma frequencies missed the measured ones by 13% in the median and were mostly too high, most of all in the magnets Fe and FeSn, at 1.7 and 2.6 times the measured."}, "notes": ["BoltzTraP2 interpolated the bands from 150 irreducible k-points. The sums over the Fermi surface are at 300 K, without spin–orbit coupling. The plasma frequency is Drude's, unscreened. All electrons are taken to have one mean free path λ, which isn't calculated. Correlations that make electrons heavier are left out."], "structure": {"cell": {"a": 6.708, "c": 3.107}, "sites": [["Ta", "4g", 0.1767, 0.6767, 0], ["Ni", "4h", 0.3759, 0.8759, 0.5], ["Ir", "2b", 0, 0, 0.5]], "relaxed_in": "r²SCAN", "starting_structure": "a calculated one from the Alexandria database"}, "values": {"plasma_frequency_eV": 3.39, "rms_fermi_velocity_1e5_m_per_s": 4.44, "resistivity_times_mean_free_path_1e-16_ohm_m2": 19.3, "lowest_plasma_frequency_eV": 2.46, "highest_plasma_frequency_eV": 4.73, "resistivity_times_mean_free_path_along_best_axis_1e-16_ohm_m2": 10.2, "resistivity_times_mean_free_path_along_worst_axis_1e-16_ohm_m2": 35.2}, "ground_state": {"method": "r²SCAN", "program": "dft", "energy_above_hull_meV_per_atom": 21, "magnetic_order": "none"}, "notes_on_the_results": {"notes": ["The plasma frequency is 2.46 eV in the ab plane and 4.73 along c, with a root mean square of 3.39. On their own k-mesh, these sums have 0.31 states per eV and atom at the Fermi level.", "The resistivity times λ is 35.2 × 10⁻¹⁶ Ω m² in the ab plane and 10.2 along c, with a harmonic mean of 19.3."]}, "run_times": {"this_property": ["r²SCAN single point with band energies (10 atoms, 350 k-points, bands at 66 k-points): 17 s on 4 vCPUs (AMD EPYC).", "r²SCAN single point with band energies, 2 runs (10 atoms, 350 k-points): 8 s (bands at 150 k-points) and 13 s (bands at 320 k-points) on 16 vCPUs (AMD EPYC).", "BoltzTraP2, band interpolation and Boltzmann transport, 2 runs (10 atoms, 6 bands): 4 s (66 irreducible k-points) and 5 s (150 irreducible k-points) on 4 vCPUs (AMD EPYC).", "Together these used 7.3 vCPU-minutes."]}}